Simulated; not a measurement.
{"formula": "YScPt", "space_group": "P-62m", "property": "optical response and colour of a metal", "method": {"name": "r²SCAN", "program": "dft", "known_error": "In our tests on 21 metals, its reflectance near 633 nm missed the measured one by 4 percentage points in the median, but by 19 to 28 in copper, TiN and AuAl₂, and in an earlier test by 38 in VN."}, "notes": ["The spectrum is that of independent particles, without local fields or spin–orbit coupling. The free electrons' damping isn't calculated, but taken as 0.1 eV. The transitions between bands are smeared by 0.1 eV, and their lifetimes, which would smooth peaks and dips, are left out.", "A reflectance is a flat surface's at normal incidence, and the colour is that of its mirror reflection in daylight. They and ε are means over polarisations. The film is free-standing and has that mean ε, and the sunlight is AM1.5G. The sphere is far smaller than the wavelength, and a value for a range is a mean over photon energy.", "The lowest plasmon is taken as the first energy at which ε₁ rises through zero with an ε₂ under 2, or under 5 if that zero is sharp. The strongest peak of energy loss can lie far higher. Over 8 eV ε₁ often grazes zero, so the plasmon can be many eV wide, and another zero could have counted. Its energy hasn't been tested against measurement."], "caution": "The crystal's structure or ground state is in some doubt; see the notes after the results.", "structure": {"cell": {"a": 7.088, "c": 4.674}, "sites": [["Y", "3f", 0.4107, 0, 0], ["Sc", "3g", 0.7429, 0, 0.5], ["Pt", "1a", 0, 0, 0], ["Pt", "2d", "1/3", "2/3", 0.5]], "relaxed_in": "r²SCAN", "starting_structure": "a calculated one from the Alexandria database"}, "values": {"unscreened_plasma_energy_of_free_electrons_eV": 2.38, "least_unscreened_plasma_energy_over_polarisations_eV": 1.62, "polarisation_of_plasmon_and_onset": "along c", "lowest_plasmon_eV": 12.76, "interband_onset_eV": null, "reflectance_percent": {"450 nm": 37, "550 nm": 42, "633 nm": 46, "650 nm": 47}, "permittivity_at_633_nm": {"ε1": -0.02, "ε2": 14}, "interband_ε2": {"0.5 eV": 56, "0.75 eV": 19, "1 eV": 17, "1.25 eV": 25, "1.5 eV": 19, "2 eV": 13, "3 eV": 8.6, "5 eV": 11}, "plasmonic_quality_−ε1/ε2_at_633_nm": 0.0, "colour_CIELAB": {"L*": 71, "a*": 2, "b*": 6, "C*": 6}, "sunlight_absorbed_by_an_opaque_piece_percent": 51, "daylight_through_a_10_nm_film_percent": 36, "width_of_hyperbolic_range_eV": 0.0, "absorption_of_a_small_sphere_in_water_um2_per_um3": {"400 to 700 nm": 19, "700 to 1350 nm": 7.5}, "mean_interband_ε2_from_800_to_2500_nm": 23}, "ground_state": {"method": "r²SCAN", "program": "dft", "energy_above_hull_meV_per_atom": 29, "magnetic_order": "none"}, "notes_on_the_results": {"notes": ["The free electrons' plasma energy is 2.38 eV (1.6 across c and 3.4 along c). The plasmon is given for light polarised along c, where the crystal conducts best. That polarisation's ε₁ first rises through zero at 1.66 eV, but with an ε₂ of 9.6 that is too damped to count as a plasmon. The lowest zero that is sharp, or has little loss, is the plasmon at 12.76 eV.", "Up to 8 eV, the mean ε₂ of the transitions between bands has local peaks of 25 at 1.3 eV and 14 at 4.8 eV. For light polarised along c, the ε₂ of the transitions between bands is already over 1 at 0.3 eV, the lowest energy that is looked at, so no onset is given. A clear window, in which it stays under 1 just above the plasmon, is looked for only where the plasmon lies under 5 eV.", "At 633 nm, by axis, ε is −0.88 + 16i across c and 1.7 + 8.4i along c. Depending on the polarisation, it reflects 52% across c and 36% along c, a contrast of 16 points.", "Between 0.5 and 5 eV, a small sphere of it in water absorbs with its most prominent peak at 3.08 eV, where its cross-section for each volume is 30 μm² per μm³ and ε is 0.15 + 7.1i for the polarisation that absorbs most. By 5 eV that cross-section has risen further, to 46. The sphere's plasmon needs ε₁ near −3.5 and a small ε₂.", "From 6.60 eV to 7.51 eV, ε₁ is negative for one polarisation and positive for another, and that is the widest of several such stretches. But to count as hyperbolic it has to be larger in size than ε₂ in both, and no such range is 0.05 eV wide. Within that stretch it comes nearest at 7.38 eV, where ε is −1.3 + 4.7i across c and 1.7 + 5.8i along c.", "The remaining notes are on the crystal's structure and ground state.", "The crystal lies 29 meV per atom above another structure of this formula, one from our own calculations in space group Pnma."]}, "run_times": {"this_property": ["r²SCAN single point with independent-particle optics (9 atoms, 324 k-points, 164 bands, k·p interpolation between the k-points): 97 s on 4 vCPUs (AMD EPYC)."]}}